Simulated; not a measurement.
{"formula": "NbCo2Zn", "space_group": "P4/mmm", "property": "orbital make-up of the electronic states", "method": {"name": "r²SCAN, with Löwdin's projections of the states", "program": "our DFT code", "known_error": "In our tests on 61 crystals, our DFT code and VASP agreed within 0.05 eV on a centre and 1 point on a share nine times in ten, but another choice of orbitals often changes a share by 10 to 60% of itself, and typically moves a centre by 0.1 eV, or by 0.3 for an early metal's d and 0.7 for a metal's p."}, "notes": ["Our DFT code projects the states on free atoms' orbitals, made orthogonal by Löwdin's method, and our own script averages over energy, so counts and shares are approximate.", "A shell's centre is the mean energy of the middle 80% of its filled states, over all its element's atoms, and its marks are the means around their 10% and 90% points. Its count includes its share of the bonds, so a formally empty shell has one too.", "In our tests against measurement (in arXiv:1505.05245 and arXiv:2007.11150), r²SCAN put the d states of Zn and Cd 1.6 to 3.2 eV too high.", "Energies are from the Fermi level, and states are counted down to −12 eV, or −17 for Nb 4d and Zn 3d. A shell may have gaps between its marks, so its centre is a mean and needn't be a level. Weight in a distant band can pull a mark far out, and the centre too.", "Densities of states are of both spins, and are converged to about 5%, except beside narrow peaks and in dips. Those at the Fermi level are averaged over about 0.1 eV, so beside a steep edge they take in its tail.", "The rest of the states lies in shells that aren't named, such as most elements' outer s, or in no orbital, as between the atoms. Most metals' empty p shells aren't projected on, so their neighbours' counts and shares take in part of that weight.", "The remaining notes are on the crystal's structure and ground state.", "r²SCAN puts the magnetic metals Cr, Fe and Co too low in energy beside many of their compounds, so one that has been made can seem unstable, most of all where that element is among its competing phases.", "r²SCAN can give a metal moments that are too large, or that the real one lacks, and can choose the wrong order."], "caution": "The crystal's structure or ground state is in some doubt; see the notes after the results.", "values": {"filled_shells": {"Nb 4d": {"electrons_per_atom": 4.4, "centre_eV": -2.82, "lower_mark_eV": -4.8, "upper_mark_eV": -0.7}, "Co 3d": {"electrons_per_atom": 7.9, "centre_eV": -2.25, "lower_mark_eV": -3.9, "upper_mark_eV": -0.8}, "Zn 3d": {"electrons_per_atom": 10.0, "centre_eV": -7.27, "lower_mark_eV": -7.5, "upper_mark_eV": -6.7}}, "states_at_the_fermi_level_per_eV_per_atom": 0.49, "mean_states_per_eV_per_atom_in_ranges_from_the_fermi_level": {"−1.5 to 0 eV": 1.0, "−0.3 to 0 eV": 0.65, "0 to 0.3 eV": 0.46, "0 to 1.5 eV": 0.73}, "shares_at_the_fermi_level_percent": {"Co 3d": 46, "Nb 4d": 36, "Zn 3d": 1, "the rest": 18}, "states_at_the_fermi_level_per_eV_per_atom_of_its_element": {"Nb 4d": 0.71, "Co 3d": 0.45, "Zn 3d": 0.01}}, "structure": {"cell": {"a": 3.023, "c": 5.772}, "sites": [["Nb", "1a", 0, 0, 0], ["Co", "2h", 0.5, 0.5, 0.2578], ["Zn", "1b", 0, 0, 0.5]], "relaxed_in": "r²SCAN", "starting_structure": "a calculated one from the Open Quantum Materials Database"}, "ground_state": {"method": "r²SCAN", "program": "our DFT code", "energy_above_hull_meV_per_atom": 113, "magnetic_order": "antiferromagnetic"}, "notes_on_the_results": {"notes": ["Within 1.5 eV of the Fermi level the density of states, per eV and atom and averaged over about 0.1 eV, is highest (1.49) at the lower end of that range. Within 1.5 eV of the Fermi level it is lowest (0.44) at +0.15 eV.", "The remaining notes are on the crystal's structure and ground state.", "The crystal lies 113 meV per atom above another structure of this formula, one from the Materials Project in space group Fm-3m.", "In its magnetic order, a distortion strains the crystal by up to 2.1%, which is averaged out in the structure that is given."]}, "run_times": {"this_property": ["Our DFT code, r²SCAN single point with density of states (8 atoms, 432 k-points, 2,772-point k-mesh for the density of states, spin-polarised): 53 s on 16 vCPUs (AMD EPYC)."]}}